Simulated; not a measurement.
{"series": "Ions by the loss of F from HfF(NMe2)ₙ, in the gas", "what_changes": "the number of NMe2 ligands, n", "about": "These values are gathered from the members' own records, and the series may have further members that aren't given here. A pair of members is compared in the methods that have both. The methods disagree on it if two put it in opposite orders, each by more than any stated margin, and it's otherwise too close to tell if one is within that margin. Signs are counted likewise. A percentage is null where the mean size is within the margin. Agreement between methods doesn't show that they're right.", "quantities": [{"quantity": "the threshold at 0 K of dissociative attachment, with the electron on what is lost, in eV", "methods_and_checks": ["A threshold is the least energy that an electron has to bring for the parts at rest, with no barrier or resonance calculated, and a negative one means that the step gives out energy. Single points in PySCF, in a triple-zeta basis with diffuse functions (quadruple zeta for CCSD(T)), on ωB97X-D3(BJ) structures, with a shared spin–orbit shift and, unless the value is vertical, zero-point energy. A member may never have been made. Each ion has the lowest form that any start reached. Other isomers weren't searched for, and may lie lower. Thresholds of attachment aren't checked against measurements."], "members": [{"member": "e⁻ + HfF → Hf + F⁻", "note": "One determinant may give only part of the spin–orbit lowering of the free Hf, so thresholds that produce it may be too high.", "ωB97M-V": 3.53, "PBE0-D3(BJ)": 3.53, "r²SCAN-D4": 3.61, "B2GP-PLYP-D3(BJ)": 3.52, "CCSD(T)": 3.59}, {"member": "e⁻ + HfF(NMe2) → Hf(NMe2) + F⁻", "ωB97M-V": 3.48, "PBE0-D3(BJ)": 3.47, "r²SCAN-D4": 3.44, "B2GP-PLYP-D3(BJ)": 3.51, "CCSD(T)": 3.57}, {"member": "e⁻ + HfF(NMe2)2 → Hf(NMe2)2 + F⁻", "ωB97M-V": 3.31, "PBE0-D3(BJ)": 3.52, "r²SCAN-D4": 3.84, "B2GP-PLYP-D3(BJ)": 3.36}, {"member": "e⁻ + HfF(NMe2)3 → Hf(NMe2)3 + F⁻", "ωB97M-V": 3.81, "PBE0-D3(BJ)": 3.69, "r²SCAN-D4": 3.76, "B2GP-PLYP-D3(BJ)": 3.75}], "agreement": {"margin": 0.05, "all methods": {"on_each_member's_sign": {"agree": 4, "disagree": 0}, "on_each_pair's_order": {"agree": 2, "disagree": 3, "too_close_to_tell": 1}}, "PBE0-D3(BJ) against ωB97M-V": {"on_each_member's_sign": {"agree": 4, "disagree": 0}, "on_each_pair's_order": {"agree": 3, "disagree": 0, "too_close_to_tell": 3}, "mean_difference": 0.02, "mean_absolute_difference_as_percent_of_the_mean_size": 2.4, "mean_absolute_difference_in_changes_between_members_as_percent_of_their_mean_size": 64.5}, "r²SCAN-D4 against ωB97M-V": {"on_each_member's_sign": {"agree": 4, "disagree": 0}, "on_each_pair's_order": {"agree": 2, "disagree": 3, "too_close_to_tell": 1}, "mean_difference": 0.13, "mean_absolute_difference_as_percent_of_the_mean_size": 5.0, "mean_absolute_difference_in_changes_between_members_as_percent_of_their_mean_size": 120.0}, "B2GP-PLYP-D3(BJ) against ωB97M-V": {"on_each_member's_sign": {"agree": 4, "disagree": 0}, "on_each_pair's_order": {"agree": 5, "disagree": 0, "too_close_to_tell": 1}, "mean_difference": 0.0025, "mean_absolute_difference_as_percent_of_the_mean_size": 1.1, "mean_absolute_difference_in_changes_between_members_as_percent_of_their_mean_size": 23.9}, "CCSD(T) against ωB97M-V": {"on_each_member's_sign": {"agree": 2, "disagree": 0}, "on_each_pair's_order": {"agree": 0, "disagree": 0, "too_close_to_tell": 1}, "mean_difference": 0.075, "mean_absolute_difference_as_percent_of_the_mean_size": 2.1, "mean_absolute_difference_in_changes_between_members_as_percent_of_their_mean_size": null}}}, {"quantity": "the threshold at 0 K of dissociative ionisation, in eV", "methods_and_checks": ["A threshold is the least energy that an electron has to bring for the parts at rest, with no barrier or resonance calculated, and a negative one means that the step gives out energy. Single points in PySCF, in a triple-zeta basis with diffuse functions (quadruple zeta for CCSD(T)), on ωB97X-D3(BJ) structures, with a shared spin–orbit shift and, unless the value is vertical, zero-point energy. A member may never have been made. Each ion has the lowest form that any start reached. Other isomers weren't searched for, and may lie lower. The check that follows covers only the members that are marked as within it. On 16 measured thresholds of dissociative ionisation (of halomethanes, three hydrides and three carbonyls), ωB97M-V is off by a mean of 0.25 eV (2.1%), which passes the limit of 3% that was set beforehand, as do its trends."], "members": [{"member": "e⁻ + HfF → Hf⁺ + F + 2 e⁻", "note": "The spin–orbit shift, which is only rough for a transition metal's ions, is 0.19 eV for this value. In ωB97M-V, Hf⁺ is a mixture of spins (⟨S²⟩ is 0.91, against 0.75 for a pure doublet), and no energy is corrected for that. Its own record has more doubts.", "ωB97M-V": 13.32, "PBE0-D3(BJ)": 13.32, "r²SCAN-D4": 13.45, "B2GP-PLYP-D3(BJ)": 13.37, "CCSD(T)": 13.37}, {"member": "e⁻ + HfF(NMe2) → Hf(NMe2)⁺ + F + 2 e⁻", "note": "In the reference determinant of CCSD(T), Hf(NMe2)⁺ is a mixture of spins (⟨S²⟩ is 0.42, against 0.00 for a pure singlet), which makes CCSD(T) less sure.", "ωB97M-V": 12.71, "PBE0-D3(BJ)": 12.59, "r²SCAN-D4": 12.61, "B2GP-PLYP-D3(BJ)": 12.67, "CCSD(T)": 12.84}, {"member": "e⁻ + HfF(NMe2)2 → Hf(NMe2)2⁺ + F + 2 e⁻", "ωB97M-V": 12.52, "PBE0-D3(BJ)": 12.36, "r²SCAN-D4": 12.57, "B2GP-PLYP-D3(BJ)": 12.44}, {"member": "e⁻ + HfF(NMe2)3 → Hf(NMe2)3⁺ + F + 2 e⁻", "ωB97M-V": 12.37, "PBE0-D3(BJ)": 12.15, "r²SCAN-D4": 12.29, "B2GP-PLYP-D3(BJ)": 12.27}], "agreement": {"margin": 0.05, "all methods": {"on_each_member's_sign": {"agree": 4, "disagree": 0}, "on_each_pair's_order": {"agree": 5, "disagree": 0, "too_close_to_tell": 1}}, "PBE0-D3(BJ) against ωB97M-V": {"on_each_member's_sign": {"agree": 4, "disagree": 0}, "on_each_pair's_order": {"agree": 6, "disagree": 0}, "mean_difference": -0.125, "mean_absolute_difference_as_percent_of_the_mean_size": 1.0, "mean_absolute_difference_in_changes_between_members_as_percent_of_their_mean_size": 23.0}, "r²SCAN-D4 against ωB97M-V": {"on_each_member's_sign": {"agree": 4, "disagree": 0}, "on_each_pair's_order": {"agree": 5, "disagree": 0, "too_close_to_tell": 1}, "mean_difference": 0.0, "mean_absolute_difference_as_percent_of_the_mean_size": 0.7, "mean_absolute_difference_in_changes_between_members_as_percent_of_their_mean_size": 27.0}, "B2GP-PLYP-D3(BJ) against ωB97M-V": {"on_each_member's_sign": {"agree": 4, "disagree": 0}, "on_each_pair's_order": {"agree": 6, "disagree": 0}, "mean_difference": -0.0425, "mean_absolute_difference_as_percent_of_the_mean_size": 0.5, "mean_absolute_difference_in_changes_between_members_as_percent_of_their_mean_size": 16.1}, "CCSD(T) against ωB97M-V": {"on_each_member's_sign": {"agree": 2, "disagree": 0}, "on_each_pair's_order": {"agree": 1, "disagree": 0}, "mean_difference": 0.09, "mean_absolute_difference_as_percent_of_the_mean_size": 0.7, "mean_absolute_difference_in_changes_between_members_as_percent_of_their_mean_size": 13.1}}}, {"quantity": "the threshold at 0 K of dissociative attachment, with the electron on what remains, in eV", "methods_and_checks": ["A threshold is the least energy that an electron has to bring for the parts at rest, with no barrier or resonance calculated, and a negative one means that the step gives out energy. Single points in PySCF, in a triple-zeta basis with diffuse functions (quadruple zeta for CCSD(T)), on ωB97X-D3(BJ) structures, with a shared spin–orbit shift and, unless the value is vertical, zero-point energy. A member may never have been made. Each ion has the lowest form that any start reached. Other isomers weren't searched for, and may lie lower. Thresholds of attachment aren't checked against measurements."], "members": [{"member": "e⁻ + HfF(NMe2)2 → Hf(NMe2)2⁻ + F", "ωB97M-V": 6.74, "PBE0-D3(BJ)": 6.66, "r²SCAN-D4": 6.88, "B2GP-PLYP-D3(BJ)": 6.77}, {"member": "e⁻ + HfF(NMe2)3 → Hf(NMe2)3⁻ + F", "ωB97M-V": 7.03, "PBE0-D3(BJ)": 6.81, "r²SCAN-D4": 6.96, "B2GP-PLYP-D3(BJ)": 6.89}], "agreement": {"margin": 0.05, "all methods": {"on_each_member's_sign": {"agree": 2, "disagree": 0}, "on_each_pair's_order": {"agree": 1, "disagree": 0}}, "PBE0-D3(BJ) against ωB97M-V": {"on_each_member's_sign": {"agree": 2, "disagree": 0}, "on_each_pair's_order": {"agree": 1, "disagree": 0}, "mean_difference": -0.15, "mean_absolute_difference_as_percent_of_the_mean_size": 2.2, "mean_absolute_difference_in_changes_between_members_as_percent_of_their_mean_size": 48.3}, "r²SCAN-D4 against ωB97M-V": {"on_each_member's_sign": {"agree": 2, "disagree": 0}, "on_each_pair's_order": {"agree": 1, "disagree": 0}, "mean_difference": 0.035, "mean_absolute_difference_as_percent_of_the_mean_size": 1.5, "mean_absolute_difference_in_changes_between_members_as_percent_of_their_mean_size": 72.4}, "B2GP-PLYP-D3(BJ) against ωB97M-V": {"on_each_member's_sign": {"agree": 2, "disagree": 0}, "on_each_pair's_order": {"agree": 1, "disagree": 0}, "mean_difference": -0.055, "mean_absolute_difference_as_percent_of_the_mean_size": 1.2, "mean_absolute_difference_in_changes_between_members_as_percent_of_their_mean_size": 58.6}}}]}